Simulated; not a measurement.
{"formula": "YbRh2Si2", "space_group": "I4/mmm", "property": "electric field gradients and quadrupole couplings", "method": {"name": "r²SCAN", "program": "dft", "known_error": "In our tests on 74 crystals, none a known magnet or with a U, 83 quadrupole couplings lay typically 10% from the measured ones, but small ones can be far off, and in four salts with nearly degenerate d orbitals Fe's Mössbauer splittings were mostly 1.6 to 3 times too large."}, "notes": ["The gradients are for atoms at rest. Vzz is the tensor's principal value of largest size.", "Spin–orbit coupling is left out, which can move the gradients at and beside Yb. In our tests it moved some heavy elements' by next to nothing, and Bi's in Bi₂Se₃ by over half.", "The gradients are those of the magnetic state, whose order, uneven filling of the orbitals or slight distortion can give a site a gradient or an asymmetry that the structure's symmetry forbids. Where it makes a site's atoms differ, the largest is given.", "The remaining notes are on the crystal's structure and ground state.", "r²SCAN binds trivalent Yb too weakly, by about 0.6 eV for each Yb atom beyond its usual error, and divalent YbCl₂ by 0.4, in our tests against measurement. It also puts Yb's filled 4f levels too high, which narrows the gap of a compound of divalent Yb or closes it."], "caution": "Some of these results are doubtful; see the notes after them.", "structure": {"cell": {"a": 4.042, "c": 9.938}, "sites": [["Yb", "2a", 0, 0, 0], ["Rh", "4d", 0, 0.5, 0.25], ["Si", "4e", 0, 0, 0.376]], "relaxed_in": "r²SCAN", "starting_structure": "a calculated one from the Materials Project"}, "values": {"sites": {"Yb": {"Vzz_1e21_V_per_m2": null}, "Rh": {"Vzz_1e21_V_per_m2": -0.5, "asymmetry": 0.0, "Vzz_axis": "along c"}, "Si": {"Vzz_1e21_V_per_m2": 0.7, "asymmetry": 0.0}}}, "ground_state": {"method": "r²SCAN", "program": "dft", "energy_above_hull_meV_per_atom": 0, "magnetic_order": "ferromagnetic", "kind_of_order_is_decided_in_this_method": false}, "notes_on_the_results": {"notes": ["In 10²¹ V/m², Vzz comes out as −10.5 (asymmetry 0.00) at Yb. That isn't given as a value, since the f shell may be partly filled, and this calculation can't be relied on for which of its orbitals are filled.", "By Löwdin's projections, Rh's d orbitals hold 8.37 electrons, and dxy + dx²−y² − (dxz + dyz)/2 − dz² is −0.12, with z along the axis of Vzz. These counts move charge from anions to cations, so they compare only between sites with like neighbours, and to about 0.03 electron. A positive imbalance makes Vzz more positive, but uneven p orbitals, which aren't counted, often outweigh it.", "At Si, a coarser mesh of k-points may change the gradient by up to a quarter, or by 0.04 × 10²¹ V/m² where it is small.", "The remaining notes are on the crystal's structure and ground state.", "The magnetic order is undecided, since the lowest states are too close to rank with confidence. DFT often gives a metal weak moments that the real one lacks, so this one's may not be real.", "Spin–orbit coupling takes the ground state's density of states at the Fermi level from 0.69 to 1.10 per eV per atom. So large a change may come from a sharp peak, and is then unreliable.", "Spin–orbit coupling takes the ground state's largest spin moment from 0.27 to 0.13 μB."]}, "run_times": {"this_property": ["r²SCAN single point with electric field gradients (5 atoms, 4,800 k-points, spin-polarised): 40 s on 16 vCPUs (AMD EPYC).", "r²SCAN single point with electric field gradients (5 atoms, 2,304 k-points, spin-polarised): 64 s on 4 vCPUs (AMD EPYC).", "r²SCAN single point (5 atoms, 1,152 k-points, spin-polarised): 47 s on 4 vCPUs (AMD EPYC).", "Together these used 18 vCPU-minutes."]}}